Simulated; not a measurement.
{"formula": "BaIrN", "space_group": "P4_2/mmc", "property": "band gap", "method": {"name": "HSE06, without phonons or spin–orbit coupling, but for the values that name the coupling", "program": "dft", "known_error": "In our tests HSE06 closed several narrow gaps, of up to 0.3 eV, and an optical one of 0.75 eV. A zero can also be false where the real crystal has a lower symmetry."}, "notes": ["The calculation keeps the crystal's symmetry, so it could miss a gap that needs orbitals or charges to order, or atoms to pair."], "structure": {"cell": {"a": 3.777, "c": 8.717}, "sites": [["Ba", "2e", 0, 0, 0.25], ["Ir", "2b", 0.5, 0.5, 0], ["N", "2c", 0, 0.5, 0]], "relaxed_in": "r²SCAN", "starting_structure": "a calculated one from the Open Quantum Materials Database"}, "values": {"band_gap_eV": 0.0, "band_gap_with_spin_orbit_eV": 0.0}, "ground_state": {"method": "r²SCAN", "program": "dft", "energy_above_hull_meV_per_atom": 47, "band_gap_eV": 0.0, "band_gap_with_spin_orbit_eV": 0.0, "magnetic_order": "none"}, "notes_on_the_results": {"notes": ["When HSE06 is made self-consistent with spin–orbit coupling, there is still no gap.", "The remaining notes are on the crystal's structure and ground state.", "The crystal lies 47 meV per atom above another structure of this formula, one from our own calculations in space group P4/mmm."]}, "run_times": {"this_property": ["HSE06 single point with band energies (6 atoms, 147 k-points, bands at 6 k-points): 15 s on 16 vCPUs (AMD EPYC).", "HSE06 single point (6 atoms, 147 k-points): 8 s on 16 vCPUs (AMD EPYC).", "r²SCAN+SOC single point with band energies (6 atoms, 216 k-points, with a search for the band edges over many further k-points): 11 s on 16 vCPUs (AMD EPYC).", "HSE06+SOC single point with band energies (6 atoms, 147 k-points, bands at 5 k-points): 1.8 min on 16 vCPUs (AMD EPYC).", "Together these used 38 vCPU-minutes."]}}